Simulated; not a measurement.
{"formula": "Ba2Pd3GaSn4", "space_group": "P-4m2", "property": "optical response and colour of a metal", "method": {"name": "r²SCAN", "program": "dft", "known_error": "In our tests on 21 metals, its reflectance near 633 nm missed the measured one by 4 percentage points in the median, but by 19 to 28 in copper, TiN and AuAl₂, and in an earlier test by 38 in VN."}, "notes": ["The spectrum is that of independent particles, without local fields or spin–orbit coupling. The free electrons' damping isn't calculated, but taken as 0.1 eV. The transitions between bands are smeared by 0.1 eV, and their lifetimes, which would smooth peaks and dips, are left out.", "A reflectance is a flat surface's at normal incidence, and the colour is that of its mirror reflection in daylight. They and ε are means over polarisations. The film is free-standing and has that mean ε, and the sunlight is AM1.5G. The sphere is far smaller than the wavelength, and a value for a range is a mean over photon energy. The dip is the lowest clear local minimum from 390 to 750 nm, and its place is only rough.", "The lowest plasmon is taken as the first energy at which ε₁ rises through zero with an ε₂ under 2, or under 5 if that zero is sharp. The strongest peak of energy loss can lie far higher. Over 8 eV ε₁ often grazes zero, so the plasmon can be many eV wide, and another zero could have counted. Its energy hasn't been tested against measurement."], "structure": {"cell": {"a": 4.724, "c": 11.125}, "sites": [["Ba", "2g", 0, 0.5, 0.247], ["Pd", "1a", 0, 0, 0], ["Pd", "2g", 0, 0.5, 0.6237], ["Ga", "1b", 0.5, 0.5, 0], ["Sn", "1c", 0.5, 0.5, 0.5], ["Sn", "1d", 0, 0, 0.5], ["Sn", "2g", 0, 0.5, 0.8685]], "relaxed_in": "r²SCAN", "starting_structure": "a calculated one from the Alexandria database"}, "values": {"unscreened_plasma_energy_of_free_electrons_eV": 4.36, "least_unscreened_plasma_energy_over_polarisations_eV": 2.65, "polarisation_of_plasmon_and_onset": "across c", "lowest_plasmon_eV": 11.62, "interband_onset_eV": null, "reflectance_percent": {"450 nm": 40, "550 nm": 57, "633 nm": 66, "650 nm": 67}, "permittivity_at_633_nm": {"ε1": -10, "ε2": 13}, "dip_in_reflectance": {"wavelength_nm": 410, "reflectance_percent": 37}, "interband_ε2": {"0.5 eV": 74, "0.75 eV": 44, "1 eV": 33, "1.25 eV": 24, "1.5 eV": 19, "2 eV": 11, "3 eV": 7.6, "5 eV": 6.1}, "plasmonic_quality_−ε1/ε2_at_633_nm": 0.81, "colour_CIELAB": {"L*": 80, "a*": 1, "b*": 17, "C*": 17}, "sunlight_absorbed_by_an_opaque_piece_percent": 38, "daylight_through_a_10_nm_film_percent": 40, "width_of_hyperbolic_range_eV": 0.0, "absorption_of_a_small_sphere_in_water_um2_per_um3": {"400 to 700 nm": 27, "700 to 1350 nm": 5.7}, "mean_interband_ε2_from_800_to_2500_nm": 36}, "ground_state": {"method": "r²SCAN", "program": "dft", "energy_above_hull_meV_per_atom": 38, "magnetic_order": "none"}, "notes_on_the_results": {"notes": ["The free electrons' plasma energy is 4.36 eV (5.0 across c and 2.7 along c). The plasmon is given for light polarised across c, where the crystal conducts best. That polarisation's ε₁ first rises through zero at 3.10 eV, but with an ε₂ of 7.4 that is too damped to count as a plasmon. The lowest zero that is sharp, or has little loss, is the plasmon at 11.62 eV.", "Up to 8 eV, the mean ε₂ of the transitions between bands has a local peak of 8.8 at 3.7 eV. For light polarised across c, the ε₂ of the transitions between bands is already over 1 at 0.3 eV, the lowest energy that is looked at, so no onset is given. A clear window, in which it stays under 1 just above the plasmon, is looked for only where the plasmon lies under 5 eV.", "At 633 nm, depending on the polarisation, it reflects 69% across c and 59% along c, a contrast of 10 points.", "The absorption of a small sphere of it in water has no strong, clear peak between 0.5 and 5 eV, but rises to 75 μm² per μm³ by 5 eV. The sphere's plasmon needs ε₁ near −3.5 and a small ε₂.", "From 2.41 eV to 3.09 eV, ε₁ is negative for one polarisation and positive for another, and that is the widest of several such stretches. But to count as hyperbolic it has to be larger in size than ε₂ in both, and no such range is 0.05 eV wide. Within that stretch it comes nearest at 2.69 eV, where ε is −3.2 + 6.5i across c and 3.2 + 6.5i along c."]}, "run_times": {"this_property": ["r²SCAN single point with independent-particle optics (10 atoms, 256 k-points, 128-point k-mesh for the optics, 168 bands, k·p interpolation between the k-points): 2.2 min on 4 vCPUs (AMD EPYC)."]}}